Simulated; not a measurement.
{"formula": "Y4Ir3Pd", "space_group": "P4/mmm", "property": "Mössbauer parameters", "of": {"nucleus": "193Ir"}, "method": {"name": "r²SCAN", "program": "dft", "known_error": "These runs use the DFT code's usual PAW data, as the ground state did."}, "notes": ["The hyperfine field rests on the calculated magnetic order, leaves out its orbital and dipolar parts, which can be as large, and isn't given as a value. It has hardly been tested at this nucleus, and may be several times off.", "Spin–orbit coupling is left out, which can move the gradients at and beside Ir. In our tests it moved some heavy elements' by next to nothing, and Bi's in Bi₂Se₃ by over half.", "The gradients are those of the magnetic state, whose order, uneven filling of the orbitals or slight distortion can give a site a gradient or an asymmetry that the structure's symmetry forbids."], "caution": "Some of these results are doubtful; see the notes after them.", "values": {"sites": {"Ir1": {"isomer_shift_mm_per_s": 1.32, "quadrupole_splitting_mm_per_s": 0.12, "contact_hyperfine_field_T": null}, "Ir2": {"isomer_shift_mm_per_s": 1.86, "quadrupole_splitting_mm_per_s": -0.15, "contact_hyperfine_field_T": null}, "Ir3": {"isomer_shift_mm_per_s": 1.71, "quadrupole_splitting_mm_per_s": 0.49, "Vzz_1e21_V_per_m2": 3.18, "asymmetry": 0, "Vzz_axis": "along c", "contact_hyperfine_field_T": null}}, "mean_isomer_shift_mm_per_s": 1.63}, "structure": {"cell": {"a": 4.831, "c": 6.945}, "sites": [["Y", "4i", 0, 0.5, 0.2466], ["Ir", "1a", 0, 0, 0], ["Ir", "1b", 0, 0, 0.5], ["Ir", "1c", 0.5, 0.5, 0], ["Pd", "1d", 0.5, 0.5, 0.5]], "relaxed_in": "r²SCAN", "starting_structure": "a calculated one from the Alexandria database"}, "ground_state": {"method": "r²SCAN", "program": "dft", "energy_above_hull_meV_per_atom": 2, "magnetic_order": "ferromagnetic", "kind_of_order_is_decided_in_this_method": false}, "notes_on_the_results": {"notes": ["The parameters are for atoms at rest. Velocities are for the γ ray of 73 keV. The splitting has the sign of eQVzz, for the ground level's tabulated quadrupole moment Q of +751 mb (Stone, IAEA, INDC(NDS)-0833, 2021). A site's number counts its element's sites in the structure's order.", "At Ir1, a coarser mesh of k-points changes the quadrupole splitting by 0.05 mm/s.", "So its gradient, in 10²¹ V/m², isn't given as a value: Vzz = +0.79 along c and η = 0.", "At Ir1 the calculation gives a contact hyperfine field of +88.6 T, counted as positive along the crystal's net spin moment.", "At Ir2, a coarser mesh of k-points changes the quadrupole splitting by 0.10 mm/s.", "So its gradient, in 10²¹ V/m², isn't given as a value: Vzz = −0.96 along c and η = 0.", "At Ir2 the calculation gives a contact hyperfine field of +18.2 T, counted as positive along the crystal's net spin moment.", "At Ir3 the calculation gives a contact hyperfine field of +66.3 T, counted as positive along the crystal's net spin moment.", "By Löwdin's projections in the DFT code, Ir1's d orbitals hold 8.14 electrons, and dxy + dx²−y² − (dxz + dyz)/2 − dz² is −0.04, with z along the axis of Vzz; Ir2's d orbitals hold 8.19 electrons, and dxy + dx²−y² − (dxz + dyz)/2 − dz² is +0.02, with z along the axis of Vzz; Ir3's d orbitals hold 8.14 electrons, and dxy + dx²−y² − (dxz + dyz)/2 − dz² is −0.05, with z along the axis of Vzz. These counts move charge from anions to cations, so they compare only between sites with like neighbours, and to about 0.03 electron. A positive imbalance makes Vzz more positive, but uneven p orbitals, which aren't counted, often outweigh it.", "The isomer shift is against Ir metal, from the density at the nucleus by a straight line that is fitted to the measured shifts of 7 sites. So few sites make the known error itself unsure, and five of them are complex ions, which we calculated in salts of our own choice.", "The remaining notes are on the crystal's structure and ground state.", "The magnetic order is undecided, since the lowest states are too close to rank with confidence. DFT often gives a metal weak moments that the real one lacks, so this one's may not be real."]}, "run_times": {"this_property": ["r²SCAN single point with electric field gradients (8 atoms, 2,304 k-points, spin-polarised): 2.0 min on 16 vCPUs (Intel Xeon).", "r²SCAN single point with electric field gradients on a coarser k-mesh as a check (8 atoms, 1,210 k-points, spin-polarised): 3.6 min on 4 vCPUs (Intel Xeon).", "r²SCAN single point (8 atoms, 576 k-points, spin-polarised): 70 s on 4 vCPUs (AMD EPYC).", "Together these used 51 vCPU-minutes."]}}